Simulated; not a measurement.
{"material": "amorphous SiO₂/largely crystalline HfO₂ with an oxide layer of 50% Ag and 50% Lu, at 10.9×10¹⁴ cations/cm²", "family": "thinner and thicker dipole layers between amorphous silica and largely crystalline hafnia", "design": {"dopant": "Lu", "codopant": "Ag", "share": 50, "cations": 12}, "added_cations_1e14_per_cm2": {"Ag": 5.44, "Lu": 5.44}, "method": "Learned potentials made this structure. NEP89 quenched the two films, and PET-MAD relaxed them, and then, with every mass set to 25 u, melted the middle of the stack at 5000 K, held it at 3200 K for 4.5 ps, cooled it to 1400 K in 9 ps and then to 100 K, and relaxed it. r²SCAN at 500 eV (PAW, Γ point, dipole correction) then relaxed it for up to 12 steps, towards 0.12 eV/Å. Atoms tagged 0 stayed where the potentials put them, and those tagged 2 moved as one body. The undoped stacks' and crystalline oxides' values were calculated beforehand in the DFT code, with the same PAW files. A threshold shift is the vacuum step of a blank, which is the same stack with a layer of HfO₂, less this stack's. The blank's layer has as many cations as this one. What HSE06 adds to the blank is taken from a blank with eight. No cell was tested for whether bonds still join the silica to the hafnia.", "check_against_measurements": "At this dose the method failed its check. With La, Al and Y, mean shifts from the blank were 0.37 V off, where predicting no shift gives 0.29, though the three came out in the measured order. From the stack with no layer, which wasn't the check's zero, they were 0.20 V off. The measured values were interpolated or scaled from other doses, and the other elements and quantities are unchecked at this one. No measured shift was compared for Ag. No measured shift was compared for Lu.", "limits": "There is no silicon channel, gate metal or fixed charge, and the layer was put at the interface by hand. The potentials have no explicit long-range electrostatics. PET-MAD's energies favour large dipoles more than r²SCAN's do, so it probably exaggerates differences between layers. The slab's free faces can set its gap. The melt's height is fixed by an assumed volume for each oxide, which the added thickness mostly repeats.", "note": "This is one small glass. Its step scatters from glass to glass by 0.6 to 1.2 V, depending on the layer, so only the mean of many is a prediction. A state's shares are as the DFT code divides it among the atoms, and another division would give other shares.", "zero_of_the_shifts": "The blank only adds HfO₂ to HfO₂, which should shift nothing, yet its vacuum step lies 0.41 ± 0.05 V from that of the stack with no layer, for an unknown cause. So the zero of these shifts is unsure by about that much, and those from the blank were mostly more negative than the measured ones.", "threshold_shift_of_all_cells_V": {"mean": -1.001, "standard_error": 0.092, "cells": 122, "mean_from_the_stack_with_no_layer": -0.573}, "r2SCAN": {"vacuum_step_hafnia_less_silica_eV": -1.47, "slab_gap_eV": 2.53, "highest_filled_state_shares": {"O": 0.46, "Si": 0.01, "Hf": 0.0, "Ag": 0.5, "Lu": 0.02}, "lowest_empty_state_shares": {"O": 0.48, "Si": 0.04, "Hf": 0.03, "Ag": 0.38, "Lu": 0.07}, "threshold_shift_V": 0.726, "largest_force_left_eV_per_angstrom": 0.981, "dopants": {"Ag": {"effective_coordination_number": 3.64, "oxygen_bond_angstrom": 2.358, "share_of_its_oxygens_on_Si": 0.67, "share_of_its_oxygens_on_Hf": 0.24}, "Lu": {"effective_coordination_number": 5.17, "oxygen_bond_angstrom": 2.195, "share_of_its_oxygens_on_Si": 0.57, "share_of_its_oxygens_on_Hf": 0.39}}, "Si_O_Si_bridges": 40, "oxygens_on_one_Si": 16, "O_O_bonds": 0}, "structure_from_the_learned_potentials": {"cell_angstrom": [10.5, 10.5, 30.0], "elements": "O O O Si O Si O Si O O O Si Si O Si O Si O O Si O O O Si Si O O O Si Si O Si O Si O Si O Si O Si O O Si O Si O O O O Si O O O O O O O O O O Si O Si O Si O O O O O Si O Hf Hf O Hf O O O O O O Hf O Hf Hf O Hf O Hf O O O O O Hf Hf Hf O O Hf O Hf O O O O Hf Hf O O O Hf O O O Hf O O Hf O O O Hf O O O O O O Hf O Hf O O O Hf O O Hf O O Hf O Ag Lu Ag O Lu Lu Lu Ag O O O Lu Ag O O O Lu O O Ag O O O Ag", "tags": "111010011010001111101001000000111001010101100100101101010011110010001110222112122122121111221112111212121121212122121122212221212111212212121221111111111111111111111111", "positions_angstrom": [[2.499, 5.88, 9.983], [7.065, 6.036, 18.988], [4.603, 0.287, 9.892], [3.048, 6.274, 8.522], [5.719, 6.294, 10.413], [3.704, 4.766, 6.057], [3.866, 1.414, 7.567], [5.29, 9.656, 10.844], [0.926, 0.007, 12.495], [5.513, 8.206, 5.442], [2.533, 8.274, 13.808], [8.765, 9.824, 6.375], [5.03, 0.634, 8.384], [2.208, 0.648, 5.618], [8.547, 4.999, 15.633], [6.211, 10.294, 12.015], [5.649, 7.34, 9.126], [7.822, 3.561, 15.101], [8.45, 1.578, 9.893], [8.962, 6.721, 6.566], [4.086, 8.89, 11.621], [8.94, 5.704, 7.846], [10.147, 10.12, 5.53], [5.313, 5.789, 11.942], [7.987, 1.631, 8.361], [7.657, 6.452, 5.595], [0.04, 3.918, 9.003], [5.44, 9.821, 7.493], [5.764, 9.775, 5.886], [8.961, 4.293, 8.642], [4.826, 6.943, 13.088], [5.67, 0.292, 13.504], [1.093, 1.486, 9.138], [3.611, 1.467, 5.967], [2.461, 5.691, 5.454], [4.005, 8.366, 13.159], [8.666, 0.412, 7.565], [8.692, 2.784, 10.934], [1.766, 6.825, 7.701], [0.934, 10.357, 9.152], [6.324, 6.992, 7.64], [8.262, 4.167, 10.12], [1.855, 5.989, 17.096], [6.371, 1.542, 8.434], [6.106, 6.777, 6.034], [0.56, 6.996, 17.114], [8.414, 3.063, 7.712], [5.112, 5.533, 5.631], [1.953, 9.633, 10.221], [1.471, 6.856, 6.092], [6.164, 8.705, 9.854], [10.136, 9.926, 10.078], [4.819, 0.511, 5.29], [1.573, 5.293, 12.486], [8.879, 8.308, 6.971], [2.188, 3.393, 10.608], [3.632, 4.993, 7.677], [3.628, 3.132, 5.644], [7.367, 6.12, 15.783], [10.308, 2.728, 11.225], [0.665, 9.39, 11.302], [4.798, 9.503, 14.077], [1.202, 9.896, 6.037], [1.726, 8.403, 5.557], [2.524, 4.884, 11.248], [1.096, 9.805, 7.641], [4.09, 7.516, 8.72], [7.354, 10.024, 5.558], [4.049, 4.774, 11.767], [1.493, 4.384, 17.027], [0.812, 2.855, 9.94], [10.402, 6.494, 5.824], [4.092, 9.414, 24.276], [9.349, 9.409, 24.288], [5.239, 0.661, 24.71], [2.547, 9.463, 20.593], [4.671, 2.769, 19.792], [0.312, 2.409, 22.891], [10.304, 8.738, 14.659], [5.564, 5.913, 22.891], [5.235, 4.164, 24.705], [6.879, 7.631, 21.035], [4.088, 5.911, 24.275], [8.095, 2.41, 22.705], [5.457, 0.878, 19.048], [1.43, 0.661, 23.173], [7.179, 4.129, 20.908], [0.251, 7.508, 19.158], [9.757, 5.508, 14.695], [8.3, 6.014, 20.59], [0.315, 9.411, 22.893], [8.09, 5.913, 22.704], [1.592, 0.72, 21.121], [9.371, 7.755, 20.775], [4.714, 5.606, 19.869], [1.424, 7.66, 23.169], [5.909, 4.226, 19.015], [2.783, 2.303, 20.505], [6.455, 9.493, 19.134], [2.798, 0.666, 24.648], [10.254, 0.056, 18.013], [10.492, 7.656, 24.703], [2.926, 6.027, 20.579], [5.234, 7.662, 24.706], [5.027, 7.725, 17.438], [6.91, 0.66, 21.05], [8.053, 0.662, 24.666], [5.626, 7.564, 19.307], [4.089, 2.411, 24.278], [3.905, 0.383, 20.169], [2.838, 5.908, 22.686], [8.755, 0.149, 16.727], [1.426, 4.159, 23.17], [2.843, 9.422, 22.688], [7.083, 2.332, 18.719], [5.57, 9.414, 22.896], [8.227, 2.258, 20.584], [9.241, 0.533, 19.862], [2.795, 4.162, 24.644], [9.346, 2.407, 24.288], [0.31, 5.908, 22.888], [10.083, 2.078, 17.598], [8.049, 7.662, 24.661], [6.68, 4.162, 23.187], [10.492, 4.158, 24.705], [6.899, 0.8, 14.43], [2.842, 2.409, 22.687], [4.395, 1.088, 17.427], [2.796, 7.663, 24.638], [9.831, 3.223, 20.204], [8.128, 9.401, 20.399], [9.918, 5.646, 19.415], [9.344, 5.907, 24.287], [3.968, 7.995, 20.331], [8.049, 4.16, 24.661], [8.098, 9.419, 22.705], [0.056, 3.843, 18.439], [10.496, 0.658, 24.708], [1.541, 7.564, 21.019], [6.684, 0.662, 23.19], [2.142, 6.232, 18.751], [5.569, 2.412, 22.897], [6.679, 7.662, 23.188], [2.079, 4.204, 20.98], [8.584, 9.94, 14.417], [6.515, 3.066, 13.52], [9.997, 1.729, 13.506], [9.236, 8.774, 18.544], [5.204, 6.188, 16.077], [2.456, 1.979, 16.829], [1.405, 10.04, 14.593], [2.812, 1.387, 12.248], [3.017, 6.299, 16.05], [5.341, 4.424, 17.179], [1.576, 1.783, 14.832], [0.561, 6.94, 13.681], [8.664, 7.914, 16.401], [9.0, 4.336, 17.115], [6.411, 4.955, 12.715], [1.264, 9.322, 19.077], [8.14, 2.165, 16.734], [0.305, 7.962, 11.88], [4.81, 1.66, 13.287], [1.528, 3.616, 13.834], [8.05, 2.486, 12.338], [1.503, 0.02, 16.786], [1.802, 2.476, 18.814], [3.342, 9.167, 17.19]]}, "structure_after_r2SCAN": {"cell_angstrom": [10.5, 10.5, 30.0], "elements": "O O O Si O Si O Si O O O Si Si O Si O Si O O Si O O O Si Si O O O Si Si O Si O Si O Si O Si O Si O O Si O Si O O O O Si O O O O O O O O O O Si O Si O Si O O O O O Si O Hf Hf O Hf O O O O O O Hf O Hf Hf O Hf O Hf O O O O O Hf Hf Hf O O Hf O Hf O O O O Hf Hf O O O Hf O O O Hf O O Hf O O O Hf O O O O O O Hf O Hf O O O Hf O O Hf O O Hf O Ag Lu Ag O Lu Lu Lu Ag O O O Lu Ag O O O Lu O O Ag O O O Ag", "tags": "111010011010001111101001000000111001010101100100101101010011110010001110222112122122121111221112111212121121212122121122212221212111212212121221111111111111111111111111", "positions_angstrom": [[2.589, 5.752, 9.958], [7.928, 5.191, 18.127], [4.649, 0.285, 9.914], [3.048, 6.274, 8.522], [5.873, 6.187, 10.345], [3.704, 4.766, 6.057], [3.866, 1.414, 7.567], [5.329, 9.647, 10.862], [0.629, -0.329, 12.4], [5.513, 8.206, 5.442], [2.721, 8.106, 13.776], [8.765, 9.824, 6.375], [5.03, 0.634, 8.384], [2.208, 0.648, 5.618], [9.346, 4.272, 15.083], [6.235, 10.289, 12.05], [5.663, 7.304, 9.126], [8.674, 2.863, 14.456], [8.519, 1.554, 9.864], [8.962, 6.721, 6.566], [4.116, 8.91, 11.651], [8.94, 5.704, 7.846], [10.147, 10.12, 5.53], [5.432, 5.518, 11.8], [7.987, 1.631, 8.361], [7.657, 6.452, 5.595], [0.04, 3.918, 9.003], [5.44, 9.821, 7.493], [5.764, 9.775, 5.886], [8.961, 4.293, 8.642], [4.898, 6.726, 12.836], [5.904, -0.008, 13.676], [0.791, 1.416, 9.175], [3.611, 1.467, 5.967], [2.461, 5.691, 5.454], [4.164, 8.166, 13.098], [8.666, 0.412, 7.565], [8.538, 2.798, 10.898], [1.766, 6.825, 7.701], [0.855, 10.297, 9.144], [6.324, 6.992, 7.64], [8.194, 4.182, 10.074], [2.65, 5.313, 16.279], [6.371, 1.542, 8.434], [6.106, 6.777, 6.034], [1.491, 6.458, 16.144], [8.414, 3.063, 7.712], [5.112, 5.533, 5.631], [1.983, 9.74, 10.204], [1.471, 6.856, 6.092], [6.172, 8.662, 9.886], [10.124, 9.55, 9.943], [4.819, 0.511, 5.29], [2.025, 5.001, 12.422], [8.879, 8.308, 6.971], [2.185, 3.18, 10.478], [3.632, 4.993, 7.677], [3.628, 3.132, 5.644], [8.151, 5.349, 15.237], [10.17, 2.826, 11.27], [0.705, 9.104, 11.152], [5.171, 9.066, 14.073], [1.202, 9.896, 6.037], [1.726, 8.403, 5.557], [2.75, 4.608, 11.08], [1.096, 9.805, 7.641], [4.09, 7.516, 8.72], [7.354, 10.024, 5.558], [4.337, 4.401, 11.381], [2.186, 3.733, 16.274], [0.687, 2.812, 9.966], [10.402, 6.494, 5.824], [4.916, 8.648, 23.373], [10.173, 8.643, 23.385], [6.063, -0.105, 23.807], [3.535, 8.703, 19.747], [5.451, 2.068, 18.824], [1.137, 1.643, 21.989], [10.279, 8.055, 14.232], [6.389, 5.147, 21.988], [6.059, 3.398, 23.802], [7.764, 6.799, 20.148], [4.912, 5.144, 23.373], [8.919, 1.643, 21.802], [6.355, 0.093, 18.281], [2.254, -0.105, 22.271], [7.787, 3.342, 20.04], [1.11, 6.895, 18.304], [10.516, 4.795, 14.154], [9.237, 5.058, 19.69], [1.14, 8.645, 21.99], [8.914, 5.147, 21.802], [2.455, -0.045, 20.201], [10.208, 6.94, 19.876], [5.465, 4.847, 18.71], [2.249, 6.894, 22.267], [6.706, 3.46, 18.0], [3.652, 1.552, 19.617], [7.378, 8.728, 18.306], [3.623, -0.1, 23.746], [11.336, -0.41, 17.626], [11.316, 6.889, 23.8], [3.795, 5.302, 19.68], [6.059, 6.895, 23.804], [6.003, 7.096, 16.563], [7.692, -0.019, 20.168], [8.877, -0.105, 23.764], [6.539, 6.764, 18.414], [4.914, 1.644, 23.375], [4.834, -0.32, 19.462], [3.662, 5.141, 21.784], [10.217, -0.278, 15.923], [2.25, 3.393, 22.268], [3.668, 8.656, 21.786], [7.861, 1.559, 17.894], [6.394, 8.648, 21.994], [9.123, 1.551, 19.692], [10.228, -0.221, 19.566], [3.619, 3.396, 23.742], [10.171, 1.641, 23.385], [1.134, 5.142, 21.985], [10.432, 1.467, 17.846], [8.874, 6.896, 23.759], [7.504, 3.396, 22.284], [11.316, 3.392, 23.803], [7.294, 0.408, 14.428], [3.666, 1.643, 21.784], [5.304, 0.268, 16.67], [3.62, 6.897, 23.736], [10.359, 3.24, 19.799], [8.997, 8.62, 19.632], [10.77, 5.1, 18.316], [10.168, 5.141, 23.384], [4.897, 7.196, 19.503], [8.873, 3.394, 23.758], [8.923, 8.653, 21.803], [0.969, 3.211, 17.88], [11.32, -0.108, 23.806], [2.413, 6.831, 20.14], [7.508, -0.104, 22.288], [2.9, 5.568, 17.921], [6.393, 1.645, 21.995], [7.504, 6.896, 22.285], [2.87, 3.462, 20.017], [8.655, 9.312, 13.899], [6.622, 2.784, 13.855], [9.859, 1.338, 13.121], [10.199, 8.348, 17.804], [5.983, 5.678, 15.042], [3.522, 1.378, 15.866], [1.225, 9.689, 14.42], [2.878, 1.147, 12.12], [3.903, 5.477, 15.324], [6.228, 3.558, 16.012], [2.082, 1.213, 14.264], [1.024, 6.576, 13.464], [8.931, 7.382, 16.004], [9.862, 3.521, 16.469], [6.325, 4.758, 12.907], [2.269, 8.604, 18.247], [9.033, 1.462, 16.049], [0.766, 7.594, 11.599], [4.95, 1.294, 13.928], [1.556, 3.174, 13.668], [7.575, 2.438, 12.072], [2.367, -0.378, 16.259], [2.599, 1.727, 17.946], [4.215, 8.535, 16.39]]}, "run_times": ["melt and quench of 2 cells with the learned potential PET-MAD, 64 runs (168 atoms): 2,308 to 5,326 s each on 4 vCPUs (AMD EPYC, Intel Xeon).", "r²SCAN relaxation, 125 runs (168 atoms): 147 to 1,434 s each on 16 vCPUs (AMD EPYC, Intel Xeon).", "HSE06 single point, 4 runs (168 atoms): 546 to 1,213 s each on 16 vCPUs (AMD EPYC, Intel Xeon)."]}